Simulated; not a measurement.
{"formula": "Al2SeSBr2", "space_group": "Cm", "property": "refractive index and optical absorption", "method": {"name": "r²SCAN+rVV10 by independent particles, moved to HSE06's gap, without excitons, local fields, phonons or spin–orbit coupling", "program": "dft", "known_error": "In our tests on 54 crystals with direct gaps over 1.2 eV, it missed the refractive index measured below the gap by 3% on average, while Abbe numbers were about a quarter too high, and absorption near the edge was often only half the measured."}, "notes": ["Local fields would lower the index and the absorption most for light polarised perpendicular to its chains.", "The remaining notes are on the crystal's structure and ground state.", "The gap in r²SCAN+rVV10 is typically 20 to 30% too narrow, by our tests."], "caution": "Some of these results are doubtful; see the notes after them.", "values": {"refractive_index_at_long_wavelengths": 2.0, "electronic_permittivity": 4.0, "refractive_index_at_589_nm": 2.05, "refractive_index_at_589_nm_by_polarisation": {"at 58° from a": 2.0, "along b": 2.07, "at 32° from c": 2.09}, "birefringence_at_long_wavelengths": 0.089, "birefringence_at_589_nm": 0.095, "abbe_number": 27, "onset_of_direct_absorption_at_1_per_μm_eV": 4.7, "onset_above_band_gap_eV": 0.58, "onset_of_direct_absorption_at_10_per_μm_eV": 5.36, "direct_absorption_at_589_nm_per_μm": 0, "efficiency_of_an_ideal_solar_cell_0.5_μm_thick_by_direct_absorption_percent": 0.0}, "structure": {"cell": {"a": 14.276, "b": 3.752, "c": 6.77, "beta": 116.49}, "sites": [["Al", "2a", 0, 0, 0], ["Al", "2a", 0.3518, 0, 0.0945], ["Se", "2a", 0.5429, 0, 0.2484], ["S", "2a", 0.8193, 0, 0.8733], ["Br", "2a", 0.0603, 0, 0.7437], ["Br", "2a", 0.2901, 0, 0.3484]], "relaxed_in": "r²SCAN+rVV10", "starting_structure": "a calculated one from the Open Quantum Materials Database"}, "ground_state": {"method": "r²SCAN+rVV10", "program": "dft", "energy_above_hull_meV_per_atom": 17, "magnetic_order": "none"}, "notes_on_the_results": {"notes": ["Every transition is moved up by 0.54 eV, which makes the least direct gap 4.12 eV, as in HSE06. That is also its band gap.", "The transition across r²SCAN+rVV10's least direct gap, at Γ, is forbidden or nearly so: its Kane energy 2|p|²/m is under 0.01 eV. The first transition at that point whose mean Kane energy is 1 eV or more lies 0.59 eV higher.", "Direct absorption that is under 1 per μm, but can still matter in a thick piece, begins at the least direct gap of 4.12 eV.", "Some polarisation reaches 1 per μm at 4.32 eV, and at 4.80 eV all of them do, a spread of 0.48 eV. The first polarisation lies along b and the last at 52° from a, 90° apart. In between, the strongest absorption falls back to 1.3 per μm, at 4.66 eV.", "Up to 11 eV, the mean ε₂, smoothed by 0.1 eV, has a peak of 8.2 at 7.8 eV.", "Spin–orbit coupling, which is left out, narrows the least direct gap by 0.12 eV, and may move the onsets by as much.", "The onsets share the error of HSE06's gap. In our tests on crystals other than halides to which it gave 4 to 6 eV, HSE06 missed 14 measured band gaps by 0.4 eV on average, nearly always too narrow, and 28 edges of absorption by as much, either way."]}, "run_times": {"this_property": ["HSE06 single point with band energies (6 atoms, 36 k-points, bands at 3 k-points): 9 s on 16 vCPUs (Intel Xeon).", "r²SCAN+rVV10 single point with independent-particle optics (6 atoms, 108 k-points, 51 bands, k·p interpolation between the k-points): 40 s on 4 vCPUs (Intel Xeon).", "r²SCAN+rVV10 single point with independent-particle optics (6 atoms, 108 k-points, 1 k-point for the optics, 15 empty bands): 24 s on 4 vCPUs (Intel Xeon).", "Together these used 6.7 vCPU-minutes."]}}